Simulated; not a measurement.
{"formula": "RbTlFeCl5", "space_group": "C2/c", "property": "orbital make-up of the electronic states", "method": {"name": "r²SCAN+U+rVV10 (U = 2.5 eV on Fe), with Löwdin's projections of the states", "program": "our DFT code", "known_error": "In our tests on eleven compounds of Cr to Ni, VASP's U, which acts on other orbitals than our DFT code's, gave the d states 1 to 9 points more of the valence edge, in one made the lowest empty state another band's, and moved the d states' centre up by up to 0.4 eV and the anion's p down by up to 0.6 in the five where those were compared, while another choice of orbitals often changes a share by 10 to 60% of itself."}, "notes": ["Our DFT code projects the states on free atoms' orbitals, made orthogonal by Löwdin's method, and our own script averages over energy, so counts and shares are approximate.", "A shell's centre is the mean energy of the middle 80% of its filled states, over all its element's atoms, and its marks are the means around their 10% and 90% points. Its count includes its share of the bonds, so a formally empty shell has one too.", "Energies are from the valence-band top, and states are counted down to −12 eV, or −17 for Rb 4p, Tl 6s, Tl 6p and Cl 3p. A shell may have gaps between its marks, so its centre is a mean and needn't be a level. Weight in a distant band can pull a mark far out, and the centre too.", "The U lowers the filled states of the shell that it acts on and raises the empty ones, so these figures depend on its size.", "The shares of the highest filled and the lowest empty state are means over any states that are degenerate with them. Those within 0.3 eV can differ, since a flatter band nearby can outweigh that state.", "The rest of the states lies in shells that aren't named, such as most elements' outer s, or in no orbital, as between the atoms. Most metals' empty p shells aren't projected on, so their neighbours' counts and shares take in part of that weight.", "These states are calculated without spin–orbit coupling, which would split Rb 4p and Tl 6p.", "The remaining notes are on the crystal's structure and ground state.", "In our tests on five chlorides and bromides, the gap in r²SCAN with a U was up to 1.5 eV too narrow.", "r²SCAN+U+rVV10 can choose the wrong magnetic order, or give one to a crystal that really has none."], "caution": "The crystal's structure or ground state is in some doubt; see the notes after the results.", "values": {"filled_shells": {"Rb 4p": {"electrons_per_atom": 6.0, "centre_eV": -8.96, "lower_mark_eV": -9.1, "upper_mark_eV": -8.8}, "Tl 6s": {"electrons_per_atom": 1.9, "centre_eV": -2.94, "lower_mark_eV": -4.1, "upper_mark_eV": -0.1}, "Tl 6p": {"electrons_per_atom": 0.7, "centre_eV": null, "lower_mark_eV": null, "upper_mark_eV": -0.3}, "Fe 3d": {"electrons_per_atom": 5.8, "centre_eV": -5.85, "lower_mark_eV": -6.5, "upper_mark_eV": -2.0}, "Cl 3p": {"electrons_per_atom": 5.6, "centre_eV": -1.82, "lower_mark_eV": -3.6, "upper_mark_eV": -0.4}}, "shares_within_0.3_eV_of_the_valence_band_top_percent": {"Cl 3p": 78, "Tl 6s": 15, "Tl 6p": 4, "Fe 3d": 1, "the rest": 2}, "shares_within_0.3_eV_of_the_conduction_band_bottom_percent": {"Fe 3d": 78, "Cl 3p": 18, "Tl 6p": 1, "the rest": 3}, "shares_of_the_highest_filled_state_percent": {"Cl 3p": 71, "Tl 6s": 22, "Tl 6p": 4, "Fe 3d": 1, "the rest": 1}, "shares_of_the_lowest_empty_state_percent": {"Fe 3d": 84, "Cl 3p": 13, "Tl 6p": 1, "the rest": 2}}, "structure": {"cell": {"a": 10.399, "b": 14.62, "c": 9.249, "beta": 136.04}, "sites": [["Rb", "4a", 0, 0, 0], ["Tl", "4e", 0, 0.3377, 0.25], ["Fe", "4e", 0, 0.6493, 0.25], ["Cl", "4e", 0, 0.1472, 0.25], ["Cl", "8f", 0.1943, 0.4473, 1.0153], ["Cl", "8f", 0.1427, 0.2695, 0.7008]], "relaxed_in": "r²SCAN+U+rVV10 (U = 2.5 eV on Fe)", "starting_structure": "a calculated one from the Alexandria database"}, "ground_state": {"method": "r²SCAN+U+rVV10", "program": "our DFT code", "energy_above_hull_meV_per_atom": 74, "magnetic_order": "antiferromagnetic"}, "notes_on_the_results": {"notes": ["Part of Tl 6p lies far down, among the s bands, which pull its lower mark down to −14.1 eV, and can pull its centre too, which comes out at −4.04 eV, so neither is given as a value.", "The highest energy at which Rb 4p holds most of the states is −8.79 eV, and the next band begins 2.25 eV above that.", "The remaining notes are on the crystal's structure and ground state.", "The crystal's relaxation moved far from the starting structure."]}, "run_times": {"this_property": ["Our DFT code, r²SCAN+U+rVV10 single point with density of states (16 atoms, 4×4×4 k-mesh, 576-point k-mesh for the density of states, spin-polarised): 2.1 min on 16 vCPUs (AMD EPYC)."]}}